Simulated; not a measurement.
{"fragment": "OC(O)CC(O)O", "formula": "C3O4", "face": "Ir(100)", "about": "Part of a network of reactions for the thermal atomic layer deposition of Ir on itself. The slab was cut from the crystal at rev-vdW-DF2's lattice (a = 3.859 Å), and is 7.7 Å thick, with its lowest 60% of atoms held. In rev-vdW-DF2 its surface energy is 22% above that of the lowest face that was tried, (111). In rev-vdW-DF2's tests of this slab with Cl, CO and an adatom, a finer k-mesh than the energies' moved an energy of adsorption by up to 0.009 eV (0.5%), a wider cell (where the site was the same) by 0.02 eV (0.9%), and more held layers by 0.06 eV (3.3%), where the percentages are of those energies' mean size. This face is as it was cut. A real clean Ir(100) takes on a denser, nearly hexagonal top layer, which many adsorbates undo, and which wasn't calculated.", "method": "Plane-wave PAW DFT. rev-vdW-DF2 made the structures and vibrations, from starts that learned potentials proposed, and r²SCAN+rVV10, optB88-vdW and RPBE are single points on those structures. optB88-vdW is close kin to rev-vdW-DF2, so their agreement shows little, and RPBE has no dispersion, so it binds large fragments too weakly. A star marks what is adsorbed. Each fragment is alone in its cell on a clean face, where a film that grows is crowded and rough. Energies are electronic, with no zero-point energy unless they say so. The slab is Ir80, with its lowest 48 atoms held, in a cell of 1.19 nm² by 25 Å, with a dipole correction. Its k-mesh is 2×2 shifted for structures and 3×3 shifted for energies, which are extrapolated from a Gaussian smearing of 0.2 eV. Each energy had a search for lower electronic states. rev-vdW-DF2's also tested for a magnet, and the other methods have spin only where it found one. Free molecules and solids were relaxed in rev-vdW-DF2 too, in cells and meshes of their own, and each method has one cutoff for them and the slab. Atoms count as bonded within 1.22 times the sum of their covalent radii plus 0.1 Å, and hollows of different stacking aren't told apart. Wavenumbers are with the slab held still, so by the reduced mass the stretch of a bond to one of its atoms is too low, by up to about half where that atom is much the lighter.", "search": "The learned potential PET-MAD relaxed 112 starts, which were made by docking it at random sites. It then tried 96 changes to the lowest. Another learned potential relaxed 144 more starts. DFT relaxed 3 of the proposed structures.", "known_errors": ["Against 9 binding energies of H, O and small molecules on Ru, Rh and Ir, derived from measurements, the mean absolute error was 0.33 eV (29% of the mean size) in rev-vdW-DF2, 0.49 (43%) in r²SCAN+rVV10, 0.33 (29%) in optB88-vdW and 0.29 (25%) in RPBE. In rev-vdW-DF2, all of them were too strong. RPBE's error is mostly that of NH₃ and two alkanes, which it binds too weakly or not at all. In rev-vdW-DF2, 7 differences between them of over 0.2 eV (0.61 on average) were 25% off, and 100% had the right sign. So rev-vdW-DF2 missed our pass mark (0.2 eV and 25%, with differences under 50% off and 85% right in sign). Trends between faces are barely tested. No measured case had a halogen, a precursor or a large ligand, or was on Mo or a compound.", "No measured case had B, Si, P, a bare cluster or a C–C scission, and the error in an energy of formation grows with each atom.", "A random 75 early fragments were searched again, about three times as hard and from another seed. In rev-vdW-DF2 that found a state over 0.1 eV lower (3% of a mean formation energy) in 6 of them, by at most 0.8 eV. The larger ones among them had had about 50 to 65 starts on PET-MAD, where later ones have 112."], "first_starts_that_became_something_else_on_PET-MAD": {"OC(O)C(O)CO*": 2, "cyclo[C(C(O)2)C(O)O]*": 1, "OCCCO* + 2 O*": 1}, "formation_energy_eV": {"reaction": "4 H2O(g) + 3 CH4(g) → OC(O)CC(O)O* + 10 H2(g)", "rev-vdW-DF2": 4.46, "r²SCAN+rVV10": 4.86, "optB88-vdW": 4.27, "RPBE": 6.43, "range": "2.16 eV, 43% of their mean size (0.59 eV without RPBE)", "signs": "agree"}, "in_rev-vdW-DF2": {"bonded": "O to 2 Ir (×2); C to 2 Ir", "bonds_to_the_slab_Å": {"O1–Ir(s)": [2.1, 2.1], "C4–Ir(s)": [2.08, 2.08], "O7–Ir(s)": [2.1, 2.1]}, "own_bonds_Å": {"O1–C2": 1.44, "C2–O3": 1.19, "C2–C4": 1.5, "C4–C5": 1.5, "C5–O6": 1.19, "C5–O7": 1.44}, "bader_charge_e": -1.28, "bader_charges_e": {"O1": -0.9, "C2": 1.42, "O3": -1.04, "C4": -0.25, "C5": 1.42, "O6": -1.04, "O7": -0.9}, "work_function_eV": {"clean": 5.81, "with_it": 6.57}, "d_band_centre_of_the_bonded_atoms_when_clean_eV": -2.02, "largest_move_of_a_slab_atom_Å": 0.1, "wavenumbers_cm-1": "27 53 151 270 280 299 301 320 409 421 426 620 643 676 692 744 841 927 1038 1746 1778", "poses_and_their_eV_above_it_on_the_structures_mesh": [["O to 2 Ir (×2); C to 2 Ir", 0.0], ["O to 2 Ir (×2); C to 2 Ir", 0.36], ["O to 1 Ir (×2); C to 2 Ir; O to 2 Ir", 0.5]], "structure_Å": "O1 0.00 0.00 1.58; C2 0.00 1.20 2.37; O3 0.00 1.08 3.56; C4 0.00 2.48 1.57; C5 0.00 3.75 2.37; O6 0.00 3.87 3.56; O7 0.00 4.95 1.58; Ir(s) 1.44 -0.25 0.06; Ir(s) -1.44 -0.25 0.06; Ir(s) 1.40 2.48 0.03; Ir(s) -1.40 2.48 0.03; Ir(s) 1.44 5.20 0.06; Ir(s) -1.44 5.20 0.06"}, "run_times": ["a search for a fragment's poses with the learned potential PET-MAD (87 atoms): 764 s on 16 vCPUs (Intel Xeon).", "relaxations with a learned potential, and not DFT (87 atoms): 20 s on one shared H100.", "rev-vdW-DF2 relaxation of a slab, 4 runs (80 to 87 atoms): 58 to 315 s each on 16 vCPUs (AMD EPYC, Intel Xeon).", "rev-vdW-DF2 single point on a slab, with a search for lower electronic states, 3 runs (80 to 87 atoms): 29 to 641 s each on 16 vCPUs (AMD EPYC).", "r²SCAN+rVV10 single point on a slab, with a search for lower electronic states, 2 runs (80 to 87 atoms): 193 to 375 s each on 16 vCPUs (AMD EPYC).", "optB88-vdW single point on a slab, with a search for lower electronic states, 2 runs (80 to 87 atoms): 49 to 84 s each on 16 vCPUs (AMD EPYC).", "RPBE single point on a slab, with a search for lower electronic states, 2 runs (80 to 87 atoms): 56 to 127 s each on 16 vCPUs (AMD EPYC, Intel Xeon).", "rev-vdW-DF2 force constants of an adsorbate by finite differences in the DFT code, 2 runs (87 atoms): 1,346 to 1,759 s each on 16 vCPUs (Intel Xeon)."]}